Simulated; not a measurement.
{"material": "amorphous SiO₂/largely crystalline HfO₂ with an oxide layer of 75% Ga and 25% Y", "family": "dipole layers between amorphous silica and largely crystalline hafnia", "design": {"dopant": "Ga", "codopant": "Y", "share": 25}, "added_cations_1e14_per_cm2": {"Ga": 5.44, "Y": 1.81}, "method": "Learned potentials made this structure. NEP89 quenched the two films, and PET-MAD relaxed them, and then, with every mass set to 25 u, melted the middle of the stack at 5000 K, held it at 3200 K for 4.5 ps, cooled it to 1400 K in 9 ps and then to 100 K, and relaxed it. r²SCAN at 500 eV (PAW, Γ point, dipole correction) then relaxed it for up to 12 steps, towards 0.12 eV/Å. Atoms tagged 0 stayed where the potentials put them, and those tagged 2 moved as one body. The undoped stacks' and crystalline oxides' values were calculated beforehand in the DFT code, with the same PAW files. A threshold shift is the vacuum step of a blank, which is the same stack with a layer of HfO₂, less this stack's.", "check_against_measurements": "This method missed its check: for six elements, differences between mean shifts were 0.32 V off, where 0.25 was allowed and predicting no change gives 0.44. That supports a large change's direction, and not its size. The other quantities are unchecked. No measured shift was compared for Ga. Measured with Y alone, in other stacks: −0.14 V for 0.1 nm of its oxide, and −0.22 V for 0.7 nm (Zheng et al., IEEE Transactions on Electron Devices, 2022).", "limits": "There is no silicon channel, gate metal or fixed charge, and the layer was put at the interface by hand. The potentials have no explicit long-range electrostatics. PET-MAD's energies favour large dipoles more than r²SCAN's do, so it probably exaggerates differences between layers. The slab's free faces can set its gap. The melt's height is fixed by an assumed volume for each oxide, which the added thickness mostly repeats.", "note": "This is one small glass. Its step scatters from glass to glass by 0.6 to 1.2 V, depending on the layer, so only the mean of many is a prediction. A state's shares are as the DFT code divides it among the atoms, and another division would give other shares.", "zero_of_the_shifts": "The blank only adds HfO₂ to HfO₂, which should shift nothing, yet its vacuum step lies 0.26 ± 0.05 V from that of the stack with no layer, for an unknown cause. So the zero of these shifts is unsure by about that much, and those from the blank were mostly more negative than the measured ones. This layer's mean shift is negative from the blank and positive from the stack with no layer, so the calculation doesn't show which way it moves a threshold.", "threshold_shift_of_all_cells_V": {"mean": -0.03, "standard_error": 0.063, "cells": 128, "mean_from_the_stack_with_no_layer": 0.234}, "r2SCAN": {"vacuum_step_hafnia_less_silica_eV": -1.964, "slab_gap_eV": 3.902, "highest_filled_state_shares": {"O": 0.96, "Si": 0.03, "Hf": 0.0, "Ga": 0.01, "Y": 0.01}, "lowest_empty_state_shares": {"O": 0.55, "Si": 0.04, "Hf": 0.13, "Ga": 0.27, "Y": 0.01}, "threshold_shift_V": -0.039, "largest_force_left_eV_per_angstrom": 0.09, "dopants": {"Ga": {"effective_coordination_number": 3.76, "oxygen_bond_angstrom": 1.857, "share_of_its_oxygens_on_Si": 0.47, "share_of_its_oxygens_on_Hf": 0.53}, "Y": {"effective_coordination_number": 5.53, "oxygen_bond_angstrom": 2.248, "share_of_its_oxygens_on_Si": 0.42, "share_of_its_oxygens_on_Hf": 0.67}}, "Si_O_Si_bridges": 39, "oxygens_on_one_Si": 18, "O_O_bonds": 0}, "structure_from_the_learned_potentials": {"cell_angstrom": [10.5, 10.5, 30.0], "elements": "O O Si O Si Si Si O O O O Si O O O O O O O Si O Si O Si O Si Si O O Si O Si O O O O O Si O O Si O Si Si O O Si O O O O Si Si O O O Si O Si O O O O O O O O Si O Si Si O Hf O O Hf O Hf O O Hf O Hf O O O O O Hf Hf O O Hf O O O O Hf O O Hf O O O O O O O Hf Hf O O O O Hf O Hf O Hf Hf O O Hf Hf Hf O O Hf O O Hf O Hf O O O O Hf O Hf O O O O Ga Ga O O O Ga O Y Ga O O Ga O O O Y Ga O O O", "tags": "01110001101101101001010101101101101111000100010111111011000110001001110122111111122221211221121121211211112212212122222112221121222221112211212111111111111111111111", "positions_angstrom": [[1.367, 3.552, 9.526], [0.848, 5.259, 11.47], [6.954, 4.753, 10.048], [4.858, 3.583, 12.71], [2.68, 0.043, 7.73], [1.785, 3.06, 8.029], [7.221, 2.867, 6.414], [5.138, 8.138, 13.725], [6.817, 8.865, 11.916], [1.906, 1.447, 7.962], [7.38, 1.038, 11.495], [3.881, 7.737, 12.742], [5.672, 4.278, 9.118], [0.863, 1.732, 14.068], [4.048, 6.107, 12.808], [3.459, 10.0, 9.076], [4.785, 1.585, 17.382], [0.466, 3.497, 7.104], [2.461, 7.602, 9.056], [8.934, 2.757, 17.341], [6.526, 1.433, 6.013], [2.434, 8.138, 15.227], [8.234, 2.994, 7.766], [7.618, 9.953, 11.084], [9.153, 5.465, 7.037], [4.588, 4.903, 11.848], [7.901, 10.008, 15.567], [6.089, 9.77, 7.247], [9.158, 9.691, 11.519], [7.469, 2.494, 14.815], [8.081, 5.749, 9.355], [0.208, 9.316, 11.404], [1.838, 2.734, 11.926], [5.876, 3.805, 6.627], [10.202, 8.958, 18.646], [2.607, 8.247, 13.593], [6.038, 5.465, 11.259], [1.828, 4.079, 10.972], [10.291, 7.312, 8.35], [7.688, 7.738, 7.825], [4.943, 3.433, 7.938], [9.778, 2.148, 11.895], [8.811, 6.591, 8.157], [9.366, 3.856, 6.884], [3.839, 0.305, 6.583], [3.808, 8.285, 11.226], [5.399, 0.698, 6.979], [3.37, 4.606, 10.821], [9.03, 6.242, 12.537], [7.775, 2.999, 13.336], [0.792, 5.919, 13.954], [0.131, 6.319, 12.523], [8.179, 2.408, 11.834], [5.242, 8.067, 9.037], [7.76, 3.534, 10.749], [1.826, 0.752, 17.159], [3.756, 8.474, 9.608], [8.5, 3.417, 5.495], [6.584, 8.789, 8.414], [8.038, 3.499, 16.055], [3.513, 9.188, 15.849], [1.533, 9.385, 7.434], [3.312, 3.668, 7.727], [7.314, 9.8, 9.463], [6.288, 9.642, 15.85], [0.505, 9.265, 9.827], [5.182, 1.82, 8.17], [0.723, 1.646, 12.468], [8.525, 8.692, 14.855], [4.698, 2.742, 16.309], [1.046, 8.33, 8.613], [1.015, 0.106, 12.018], [8.419, 9.663, 22.971], [4.921, 0.599, 24.498], [7.79, 1.854, 18.052], [1.5, 10.399, 18.866], [1.455, 9.051, 20.682], [7.345, 5.563, 16.738], [8.194, 7.04, 20.351], [2.787, 6.585, 19.174], [9.925, 2.905, 20.394], [10.166, 5.531, 22.689], [1.414, 4.412, 22.975], [3.169, 0.275, 22.686], [3.167, 5.523, 22.68], [8.429, 9.556, 20.749], [10.169, 0.28, 22.678], [0.315, 6.167, 20.058], [9.736, 8.004, 16.699], [6.668, 6.999, 24.071], [1.416, 0.597, 24.499], [6.787, 4.505, 18.525], [1.348, 2.173, 15.914], [1.414, 3.04, 24.449], [1.316, 3.796, 20.666], [0.913, 8.462, 15.675], [4.913, 3.041, 24.453], [1.346, 5.227, 18.695], [3.166, 2.997, 22.493], [6.394, 5.904, 14.959], [6.768, 3.154, 20.163], [8.416, 5.851, 24.505], [5.155, 1.786, 19.994], [9.118, 6.058, 15.868], [4.83, 4.351, 16.604], [2.439, 1.167, 20.014], [10.167, 8.254, 22.492], [6.667, 8.252, 22.488], [6.682, 8.267, 20.458], [10.168, 7.001, 24.077], [4.918, 5.85, 24.494], [3.473, 9.548, 18.791], [10.169, 3.004, 22.491], [8.429, 4.167, 20.892], [3.168, 6.996, 24.068], [3.168, 8.249, 22.484], [10.169, 1.748, 24.073], [6.669, 0.28, 22.681], [6.669, 1.746, 24.076], [3.282, 2.846, 20.384], [10.361, 1.099, 19.364], [8.419, 0.598, 24.499], [1.418, 9.663, 22.97], [3.168, 1.746, 24.077], [9.995, 7.848, 20.411], [7.82, 7.42, 17.509], [8.417, 8.293, 24.444], [3.381, 8.195, 20.322], [4.917, 8.291, 24.442], [8.42, 3.039, 24.446], [4.917, 4.408, 22.974], [6.669, 5.527, 22.683], [8.418, 4.415, 22.976], [4.928, 9.472, 20.935], [9.695, 3.716, 18.442], [0.544, 6.512, 17.346], [1.42, 8.291, 24.443], [4.919, 9.662, 22.97], [6.4, 9.642, 18.737], [8.598, 0.202, 19.046], [1.42, 5.85, 24.5], [9.966, 1.918, 16.495], [6.663, 3.001, 22.496], [0.52, 7.859, 12.041], [4.76, 9.718, 14.654], [4.636, 6.025, 15.555], [2.928, 6.6, 15.641], [4.546, 0.471, 13.412], [4.979, 4.189, 20.788], [6.263, 8.437, 17.304], [8.19, 1.686, 20.477], [4.69, 5.386, 18.804], [4.815, 0.379, 18.862], [5.39, 6.83, 17.16], [3.415, 2.548, 15.275], [0.485, 5.543, 15.672], [7.953, 0.952, 14.878], [5.159, 7.076, 20.093], [1.238, 4.112, 16.531], [7.394, 7.331, 13.294], [4.366, 2.19, 13.66], [3.021, 3.937, 18.737], [5.857, 2.483, 15.102], [8.648, 9.937, 17.002]]}, "structure_after_r2SCAN": {"cell_angstrom": [10.5, 10.5, 30.0], "elements": "O O Si O Si Si Si O O O O Si O O O O O O O Si O Si O Si O Si Si O O Si O Si O O O O O Si O O Si O Si Si O O Si O O O O Si Si O O O Si O Si O O O O O O O O Si O Si Si O Hf O O Hf O Hf O O Hf O Hf O O O O O Hf Hf O O Hf O O O O Hf O O Hf O O O O O O O Hf Hf O O O O Hf O Hf O Hf Hf O O Hf Hf Hf O O Hf O O Hf O Hf O O O O Hf O Hf O O O O Ga Ga O O O Ga O Y Ga O O Ga O O O Y Ga O O O", "tags": "01110001101101101001010101101101101111000100010111111011000110001001110122111111122221211221121121211211112212212122222112221121222221112211212111111111111111111111", "positions_angstrom": [[1.367, 3.552, 9.526], [0.764, 5.335, 11.37], [6.918, 4.813, 10.038], [4.833, 3.644, 12.576], [2.68, 0.043, 7.73], [1.785, 3.06, 8.029], [7.221, 2.867, 6.414], [5.068, 8.228, 13.716], [6.754, 8.959, 11.919], [1.906, 1.447, 7.962], [7.351, 1.097, 11.476], [3.832, 7.796, 12.734], [5.672, 4.278, 9.118], [0.701, 1.804, 14.006], [4.013, 6.159, 12.847], [3.459, 10.0, 9.076], [4.597, 1.778, 17.227], [0.466, 3.497, 7.104], [2.461, 7.602, 9.056], [8.762, 2.968, 17.195], [6.526, 1.433, 6.013], [2.348, 8.3, 15.156], [8.234, 2.994, 7.766], [7.583, 10.014, 11.074], [9.153, 5.465, 7.037], [4.544, 5.004, 11.802], [7.785, 10.216, 15.42], [6.089, 9.77, 7.247], [9.12, 9.737, 11.498], [7.321, 2.684, 14.691], [8.081, 5.749, 9.355], [0.172, 9.384, 11.386], [1.812, 2.842, 11.949], [5.876, 3.805, 6.627], [10.066, 9.167, 18.479], [2.547, 8.36, 13.52], [5.984, 5.574, 11.208], [1.785, 4.165, 10.946], [10.291, 7.312, 8.35], [7.688, 7.738, 7.825], [4.943, 3.433, 7.938], [9.734, 2.252, 11.801], [8.811, 6.591, 8.157], [9.366, 3.856, 6.884], [3.839, 0.305, 6.583], [3.802, 8.296, 11.213], [5.399, 0.698, 6.979], [3.301, 4.759, 10.795], [8.959, 6.333, 12.414], [7.707, 3.168, 13.227], [0.708, 5.954, 13.852], [0.056, 6.389, 12.432], [8.13, 2.483, 11.78], [5.242, 8.067, 9.037], [7.708, 3.582, 10.693], [1.681, 0.944, 17.013], [3.756, 8.474, 9.608], [8.5, 3.417, 5.495], [6.584, 8.789, 8.414], [7.891, 3.705, 15.912], [3.426, 9.364, 15.751], [1.533, 9.385, 7.434], [3.312, 3.668, 7.727], [7.314, 9.8, 9.463], [6.178, 9.85, 15.693], [0.505, 9.265, 9.827], [5.182, 1.82, 8.17], [0.653, 1.737, 12.408], [8.433, 8.905, 14.725], [4.534, 2.915, 16.129], [1.046, 8.33, 8.613], [0.967, 0.204, 11.954], [8.251, 9.847, 22.779], [4.753, 0.783, 24.306], [7.61, 2.077, 17.91], [1.329, 10.589, 18.708], [1.294, 9.255, 20.516], [7.22, 5.779, 16.606], [8.038, 7.242, 20.16], [2.622, 6.781, 18.991], [9.761, 3.104, 20.216], [9.998, 5.715, 22.497], [1.246, 4.596, 22.783], [3.001, 0.459, 22.494], [2.999, 5.706, 22.488], [8.257, 9.753, 20.57], [10.001, 0.464, 22.486], [0.179, 6.371, 19.928], [9.607, 8.229, 16.542], [6.5, 7.182, 23.879], [1.248, 0.781, 24.307], [6.618, 4.709, 18.347], [1.188, 2.367, 15.805], [1.246, 3.223, 24.257], [1.155, 4.0, 20.485], [0.819, 8.637, 15.555], [4.745, 3.225, 24.261], [1.184, 5.411, 18.55], [2.998, 3.181, 22.301], [6.292, 6.012, 14.824], [6.604, 3.352, 19.968], [8.247, 6.035, 24.313], [4.987, 1.975, 19.823], [8.962, 6.294, 15.664], [4.634, 4.522, 16.42], [2.281, 1.367, 19.834], [9.999, 8.438, 22.3], [6.499, 8.436, 22.296], [6.521, 8.455, 20.26], [10.0, 7.185, 23.885], [4.75, 6.033, 24.302], [3.292, 9.729, 18.619], [10.001, 3.188, 22.299], [8.254, 4.36, 20.706], [3.0, 7.18, 23.876], [3.0, 8.432, 22.292], [10.001, 1.931, 23.881], [6.501, 0.464, 22.489], [6.5, 1.929, 23.884], [3.128, 3.041, 20.197], [10.199, 1.304, 19.204], [8.251, 0.782, 24.307], [1.25, 9.846, 22.778], [3.0, 1.93, 23.885], [9.838, 8.039, 20.229], [7.682, 7.657, 17.349], [8.249, 8.477, 24.252], [3.215, 8.378, 20.139], [4.749, 8.474, 24.25], [8.252, 3.223, 24.254], [4.749, 4.592, 22.782], [6.5, 5.711, 22.491], [8.25, 4.598, 22.784], [4.76, 9.668, 20.743], [9.502, 3.945, 18.289], [0.336, 6.699, 17.224], [1.252, 8.475, 24.251], [4.751, 9.846, 22.778], [6.226, 9.845, 18.557], [8.436, 0.413, 18.886], [1.252, 6.034, 24.308], [9.81, 2.11, 16.394], [6.495, 3.184, 22.303], [0.479, 7.935, 12.036], [4.648, 9.872, 14.518], [4.516, 6.175, 15.366], [2.819, 6.771, 15.581], [4.396, 0.589, 13.257], [4.816, 4.39, 20.593], [6.105, 8.64, 17.126], [8.027, 1.885, 20.311], [4.517, 5.585, 18.603], [4.632, 0.561, 18.7], [5.286, 7.007, 16.973], [3.246, 2.708, 15.097], [0.304, 5.717, 15.566], [7.837, 1.152, 14.734], [4.992, 7.275, 19.899], [1.066, 4.298, 16.442], [7.37, 7.418, 13.257], [4.151, 2.3, 13.482], [2.861, 4.128, 18.561], [5.715, 2.631, 14.965], [8.518, 10.166, 16.859]]}, "run_times": ["melt and quench of 2 cells with the learned potential PET-MAD, 64 runs (164 atoms): 2,656 to 9,174 s each on 4 vCPUs (AMD EPYC, Intel Xeon).", "r²SCAN relaxation, 128 runs (164 atoms): 116 to 869 s each on 16 vCPUs (AMD EPYC, Intel Xeon).", "HSE06 single point, 4 runs (164 atoms): 796 to 1,583 s each on 16 vCPUs (Intel Xeon)."]}